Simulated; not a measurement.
{"title": "Diffusion of W through Nb₂N, by Nb vacancies", "series": ["Guests in Nb₂N, on the Nb site", "W in conducting nitrides, on a metal's site"], "method": "Plane-wave PAW DFT in our DFT code, in a neutral periodic cell of the ideal crystal, of fixed size, at 0 K, with no zero-point energy or spin–orbit coupling. The learned potential PET-OMat-S 1.0 proposed starting structures, and gives none of the values. r²SCAN relaxed them with quicker settings: a 2×2×2 k-mesh, a smearing of 0.2 eV, coarser grids, larger cores for a host's late metals, and plane waves that fade out around 390 eV. r²SCAN's energies are single points at those structures, on a 6×6×6 mesh (interpolated from a coarser one) with that cutoff at 510 eV and a search for lower electronic and magnetic states, and are extrapolated from a smearing of 0.1 eV to none. PBEsol, RPBE and optB86b-vdW gave single points on the coarse mesh, with spin only where r²SCAN has moments and with those structures stretched to each one's own lattice, and take r²SCAN's correction for the mesh. HSE06 did likewise at r²SCAN's lattice, for r²SCAN's lowest form and highest saddle alone, though a hybrid on so coarse a mesh is unreliable in a conductor.", "search": "The potential found 30 forms and tried 111 paths between them. r²SCAN then made 22 relaxations, screened the saddles that could matter by single points, and made 11 climbing-image elastic bands, from bent starts. No saddle's vibrations were calculated. The search allows one vacancy, within 5.5 Å of the guest, and at most one host atom on a wrong site, so it leaves out clusters of vacancies. This is diffusion through the perfect lattice, while in a real film grain boundaries are often much faster.", "definitions": "The migration barrier is the highest saddle of the lowest path found on which the guest can travel without end, over the defect's lowest form. The pair has to travel as a whole, so the vacancy must also get round the guest, or leave it and come back. A binding energy is positive where the two attract. The activation energies are the highest saddle over the lone guest on its site, with and without the cost of making the vacancy, and hold at low temperature while few guests are paired. But where a vacancy costs less than the binding energy, most guests on these sites are paired in equilibrium, so the one with equilibrium vacancies counts from the pair, and equals the migration barrier. Clusters aren't allowed for. A guest that prefers another sort of site has to pay that difference too. A removed host atom goes to a reservoir at either of two limits. Each is where the host meets that pure element (body-centred cubic Nb; N₂ gas) or, if that comes first, where the other element's vacancies cost nothing. Each method has its own limits, which are named as in r²SCAN. These are outer bounds, which ignore antisites, the host's other compounds and any that the guest would form. A relaxation volume is by how much the defect would swell the crystal at a fixed shape (which the bulk modulus also assumes), and directions are on the conventional cell's three axes.", "known_errors": "Against measurements, the main method's activation energies with equilibrium vacancies, taken at a pure element's chemical potential or midway between the two and not at these records' narrower limits, were 51% off on average (2.25 eV, and at worst 101% too high, for Mo in MoSi₂) for 10 cases in TiC, ZrC, NbC, NiAl, MoSi₂, TiSi₂, CoSi₂ and TiN, and 9 were too high. That misses our mark for the values. The other functionals erred alike. The cell's size and the search's limits explain a part. The rest, which wasn't tested, is probably that real samples are off stoichiometry, and diffuse by clusters of defects or along boundaries. So diffusion in a real film may be many decades faster. The barrier wasn't checked apart from the other terms. In tests, a final mesh 1.6 times as dense moved 9 barriers by 0.01 eV on average (0.4% of their size, and 0.03 eV at most), and 21 vacancies' formation energies by 0.03 eV on average (1.4% of their size, and 0.13 eV at most). Cells of twice the size moved 14 barriers by 0.09 eV on average (3.0% of their size, and 0.39 eV at most), and 12 vacancies' formation energies by 0.07 eV on average (2.3% of their size, and 0.29 eV at most). VASP in our DFT code's place moved 7 barriers by 0.01 eV on average (0.3% of their size, and 0.02 eV at most), and 4 vacancies' formation energies by 0.01 eV on average (0.3% of their size, and 0.02 eV at most). The search can miss a lower path or form. Of 53 routes that a test searched again, twice as hard and with other potentials, 4 ended with a saddle or a resting form over 0.1 eV lower, and 2 with one that much higher, by up to 23% of the barrier. Binding energies are less sure in proportion. The denser mesh moved 7 of them by 0.03 eV on average (9% of their size, and 0.06 eV at most), and the larger cells moved 10 by 0.04 eV (10%, and 0.14 eV at most).", "host": {"name": "Nb₂N", "structure": "ε-Fe₂N type, a hexagonal metal with half its octahedral holes filled", "space_group": "P-31m (162)", "r²SCAN lattice constants, Å": [5.304, 5.304, 4.977], "r²SCAN bulk modulus, GPa": 270, "supercell": "108 sites, at least 11.72 Å from their images", "formation energy, eV per atom": {"r²SCAN": -1.05, "PBEsol": -1.07, "RPBE": -0.81, "optB86b-vdW": -1.05}, "r²SCAN mean Bader charges, e": {"Nb": 0.89, "N": -1.78}, "r²SCAN chemical potentials, in eV from the pure elements'": {"Nb-rich": {"Nb": 0.0, "N": -3.15}, "N-rich": {"Nb": -1.58, "N": 0.0}}}, "values": {"migration barrier, eV": {"r²SCAN": 3.62, "PBEsol": 3.76, "RPBE": 3.45, "optB86b-vdW": 3.59, "HSE06": 3.76}, "vacancy's formation energy, eV": {"against pure Nb": {"r²SCAN": 2.93, "PBEsol": 3.18, "RPBE": 2.66, "optB86b-vdW": 3.1}, "Nb-rich": {"r²SCAN": 2.93, "PBEsol": 3.18, "RPBE": 2.66, "optB86b-vdW": 3.1}, "N-rich": {"r²SCAN": 1.35, "PBEsol": 1.58, "RPBE": 1.44, "optB86b-vdW": 1.52}}, "activation energy with equilibrium vacancies, eV": {"Nb-rich": {"r²SCAN": 6.34, "PBEsol": 6.73, "RPBE": 5.9, "optB86b-vdW": 6.47}, "N-rich": {"r²SCAN": 4.76, "PBEsol": 5.12, "RPBE": 4.68, "optB86b-vdW": 4.9}}, "binding energy of the lowest pair, eV": {"r²SCAN": 0.21, "PBEsol": 0.22, "RPBE": 0.21, "optB86b-vdW": 0.21}, "activation energy at a fixed concentration of vacancies, eV": {"r²SCAN": 3.41, "PBEsol": 3.54, "RPBE": 3.25, "optB86b-vdW": 3.38}, "r²SCAN binding energy of a pair 4.98 Å apart, partly with the quicker settings, eV": 0.02, "the path's highest hop that moves the guest": {"in which": "the guest moves 3.07 Å", "its top over the lowest pair, eV": {"r²SCAN": 3.62, "PBEsol": 3.76, "RPBE": 3.45, "optB86b-vdW": 3.59, "HSE06": 3.76}}, "directions": "That barrier is for travel within the (0 0 1) plane or any equivalent. A vacancy that goes further than 5.5 Å from the guest wasn't tried, and might open more directions at that barrier.", "migration barrier in all three dimensions (an upper bound), eV": {"r²SCAN": 3.74, "PBEsol": 3.77, "RPBE": 3.59, "optB86b-vdW": 3.66}, "agreement": "r²SCAN, PBEsol, RPBE and optB86b-vdW put the migration barrier from 3.45 to 3.76 eV, a spread of 9% of r²SCAN's value."}, "rates": {"about": "Each is log₁₀ of a rate in s⁻¹, as ν exp(−E/kT) with that functional's energy. ν is 3.1 THz, the frequency in a sine-shaped well of the limiting hop's r²SCAN height, length and mass. That leaves out the entropy and the number of equivalent hops, which can add two or more decades, and an error of 0.1 eV is 0.75 decades at 400 °C.", "one pair's passages over the highest saddle": {"100 °C": {"r²SCAN": -36.4, "PBEsol": -38.3, "RPBE": -34.1, "optB86b-vdW": -36.0}, "400 °C": {"r²SCAN": -14.6, "PBEsol": -15.7, "RPBE": -13.4, "optB86b-vdW": -14.4}, "800 °C": {"r²SCAN": -4.5, "PBEsol": -5.2, "RPBE": -3.7, "optB86b-vdW": -4.4}}}, "the lowest form, in r²SCAN": {"form": "The guest is on a site of Nb, 0.08 Å from its centre. Empty site: Nb (3.0 Å from the guest).", "guest's nearest atoms' distances, Å": {"N": [2.1, 2.1, 2.13]}, "guest's Bader charge, e": 0.4, "guest's Bader volume, Å³": 17.5, "guest's moment, μB": 0.0, "relaxation volume, Å³": -6.4, "atoms around the guest (x y z from it, Å)": "N 1.77 0.00 -1.14; N -0.88 -1.53 -1.14; N -0.85 1.47 1.28; Nb -1.74 -0.06 -2.39; Nb 0.92 1.47 -2.39; Nb 2.62 -1.47 0.09; Nb -0.03 -3.00 0.09; Nb -2.63 1.51 0.07; Nb 0.01 3.03 0.07; Nb -2.66 -1.51 0.12; Nb 2.64 1.54 0.12; Nb -1.75 -0.03 2.53; Nb 0.91 1.50 2.53; Nb 0.88 -1.52 2.56"}, "the highest saddle, in r²SCAN": {"on a hop in which": "the guest moves 3.07 Å", "guest's nearest atoms' distances, Å": {"N": [1.99], "Nb": [2.55]}, "guest's Bader charge, e": 0.14, "guest's Bader volume, Å³": 20.8, "guest's moment, μB": 0.0, "relaxation volume, Å³": -1.6, "atoms around the guest (x y z from it, Å)": "N 0.25 -0.80 -1.81; Nb -0.82 0.82 2.27; Nb 1.07 -2.35 -0.47; N -2.41 0.81 0.83; Nb -1.54 2.32 -0.38; N 0.23 2.32 -1.64; Nb 1.95 -0.66 2.04; Nb -0.65 0.77 -2.87; Nb -0.65 -2.19 2.06; N 2.97 0.82 0.90; N 0.21 -0.72 3.39"}, "path": {"about": "Energies here are r²SCAN's with the quicker settings, over form A, which is the lowest with the final ones. These hops can be repeated without end, and each round advances the guest by 2.65 Å along [1 0 0] on average.", "forms": {"A": {"energy, eV": 0.0, "form": "The guest is on a site of Nb, 0.08 Å from its centre. Empty site: Nb (3.0 Å from the guest)."}, "B": {"energy, eV": 0.06, "form": "The guest is on a site of Nb, 0.14 Å from its centre. Empty site: Nb (3.2 Å from the guest)."}, "C": {"energy, eV": 0.15, "form": "The guest is on a site of Nb, 0.02 Å from its centre. Empty site: Nb (4.3 Å from the guest)."}, "D": {"energy, eV": 0.19, "form": "The guest is on a site of Nb, 0.05 Å from its centre. Empty site: Nb (3.0 Å from the guest)."}, "E": {"energy, eV": 0.09, "form": "The guest is on a site of Nb, 0.05 Å from its centre. Empty site: Nb (3.1 Å from the guest)."}}, "hops": [{"from": "B", "to": "C", "in which": "an atom of Nb moves 3.01 Å", "top, eV": 3.19}, {"from": "C", "to": "D", "in which": "an atom of Nb moves 2.89 Å", "top, eV": 2.94}, {"from": "D", "to": "E", "in which": "the guest moves 3.07 Å", "top, eV": 3.57}, {"from": "E", "to": "B", "in which": "an atom of Nb moves 2.84 Å", "top, eV": 2.74}]}, "run_times": ["r²SCAN relaxation of the perfect supercell, in our DFT code (108 atoms): 61 s on 16 vCPUs (AMD EPYC).", "r²SCAN single points at the full cutoff, on the fine mesh with a search for lower electronic states, and on the coarse mesh, in our DFT code, 7 runs (107 to 108 atoms): 606 to 1,266 s each on 16 vCPUs (AMD EPYC, Intel Xeon).", "single points in PBEsol, RPBE, optB86b-vdW, in our DFT code, 4 runs (107 to 108 atoms): 134 to 1,047 s each on 8 vCPUs (AMD EPYC, Intel Xeon).", "relaxations of a reference crystal or molecule in each functional, in our DFT code, 8 runs (1 to 9 atoms): 7 to 87 s each on 8 vCPUs (AMD EPYC).", "a search for forms and paths with the learned potential PET-OMat-S 1.0, which only proposes structures (107 atoms): 1,222 s on 8 vCPUs (AMD EPYC).", "a stretch of the search for the lowest path, which is many r²SCAN relaxations and elastic bands, in our DFT code, 4 runs (107 atoms): 117 to 3,573 s each on 16 vCPUs (AMD EPYC, Intel Xeon).", "single points in HSE06, in our DFT code (107 atoms): 52 s on one H200.", "a search for single sites' forms with the learned potential PET-OMat-S 1.0, which only proposes structures, 2 runs (107 to 108 atoms): 102 to 229 s each on 4 vCPUs (AMD EPYC, Intel Xeon).", "r²SCAN relaxations of one site, in our DFT code, 2 runs (107 to 108 atoms): 436 to 442 s each on 8 vCPUs (AMD EPYC, Intel Xeon)."]}